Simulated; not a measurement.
{"formula": "CsCeMnO3", "space_group": "Cmcm", "property": "band gap and magnetic moments under pressure", "method": {"name": "r²SCAN+U (U = 1 eV on Ce and 1.7 eV on Mn), from cells of slightly less and more volume with the shape and atoms relaxed, at 0 K", "program": "dft", "known_error": "In our tests of r²SCAN on nine mostly stiff crystals without moments, the gap's dE/d ln V was on average 1.0 eV from the measured one and its dE/dP 7 meV per GPa, though a soft crystal's error per GPa can be many times that, and those tests say nothing of a magnet's slopes."}, "notes": ["The remaining notes are on the crystal's structure and ground state.", "In our tests on oxides, the gap in r²SCAN with a U missed measured ones by 0.5 eV on average, and was about as often too wide as too narrow.", "r²SCAN+U can choose the wrong magnetic order, or give one to a crystal that really has none."], "structure": {"cell": {"a": 3.739, "b": 13.308, "c": 9.816}, "sites": [["Cs", "4c", 0, 0.2718, 0.25], ["Ce", "4a", 0, 0, 0], ["Mn", "4c", 0, 0.5462, 0.25], ["O", "4c", 0, 0.969, 0.25], ["O", "8f", 0, 0.397, 0.5637]], "relaxed_in": "r²SCAN+U (U = 1 eV on Ce and 1.7 eV on Mn)", "starting_structure": "a calculated one from the Open Quantum Materials Database"}, "values": {"gap_slope_with_pressure_meV_per_GPa": 69.9, "gap_slope_with_log_volume_eV": -2.76, "least_direct_gap_slope_with_log_volume_eV": -2.76, "log_moment_slope_with_log_volume": 0.06, "hydrostatic_bulk_modulus_GPa": 39.5}, "ground_state": {"method": "r²SCAN+U", "program": "dft", "energy_above_hull_meV_per_atom": 66, "band_gap_eV": 1.07, "magnetic_order": "antiferromagnetic"}, "notes_on_the_results": {"notes": ["With 2% less and more volume (steps of 0.02 in ln V), and the shape and atoms relaxed, in the same magnetic order, the pressure changes by +0.83 and −0.75 GPa, which is a bulk modulus of 39.5 GPa. Each 1% of volume changes a by 0.14%, b by 0.65% and c by 0.21%.", "The r²SCAN+U gap changes by +53 meV when squeezed and by −57 meV when stretched, so dE/d ln V is −2.76 eV and dE/dP is 69.9 meV per GPa.", "The gap stays direct, so the least direct gap has nearly the same slope.", "The integral of the spin density's size, which is 0.98 μB per atom, changes by −0.11% when squeezed and by +0.11% when stretched, so d ln m/d ln V is 0.06."]}, "run_times": {"this_property": ["r²SCAN+U relaxation in a fixed cell, 7 runs (24 atoms, 90 k-points, spin-polarised): from 90 s (2 steps) to 4.1 min (8 steps) on 16 vCPUs, summing to 21 min.", "r²SCAN+U single point with band energies, 3 runs (24 atoms, 90 k-points, bands at 28 k-points, spin-polarised): 55 s to 3.2 min each on 16 vCPUs, summing to 5.1 min.", "Together these used 6.9 vCPU-hours."]}}